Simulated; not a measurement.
{"formula": "TmNiBi", "space_group": "F-43m", "property": "Raman spectrum", "method": {"name": "harmonic modes at Γ, from force constants, Born charges and Raman tensors by perturbation theory in r²SCAN, with Placzek's formula for a powder's areas at 532 nm and 300 K, off resonance", "program": "Our DFT code, with our own scripts for the modes, their symmetries and their areas", "known_error": "In our tests on 40 insulators, half of 110 measured Raman lines were met within 1.4%, and nine in ten within 7%."}, "notes": ["Strongest means of largest area. Widths aren't calculated, and a narrow line may stand taller.", "Only a few kinds of bond are examined in naming a mode's motion, so it may also stretch others.", "The vibrations are calculated without spin–orbit coupling, which can shift them with such heavy atoms.", "Our tests of these vibrations against measurement had no crystal with a partly filled 4f shell in the core.", "Stability away from Γ wasn't calculated.", "The remaining notes are on the crystal's structure and ground state.", "Tm is calculated as trivalent, with its 4f electrons held in the core, so their moment and levels are left out. Its PAW file is pslibrary's, regenerated with an added f projector that was set by agreement with VASP.", "Tm's empty 4f level may really lie below the conduction band, and narrow the gap.", "Without spin–orbit coupling, the gap in r²SCAN of a compound of Pb, Bi or Po can be far wider than the real one, as it is in PbTe and Bi₂Te₃.", "The ground state's values with spin–orbit coupling are our DFT code's without it, plus the changes that VASP finds in r²SCAN, since our DFT code can't add it with our PAW files that hold 4f electrons in the core."], "caution": "Some of these results are doubtful; see the notes after them.", "values": {"lines_allowed_by_symmetry": 2, "strongest_line_cm-1": null, "strongest_line_percent_of_area": null, "strongest_line_efficiency_1e-9_per_cm_per_sr": null, "total_efficiency_1e-9_per_cm_per_sr": null, "lines": [{"frequency_cm-1": 134, "symmetry": "T2", "area_percent_of_strongest": null, "kinetic_energy_and_motion": "Tm 52%, Bi 47%"}, {"frequency_cm-1": 172, "symmetry": "T2", "area_percent_of_strongest": null, "kinetic_energy_and_motion": "Ni 86%; stretches Ni–Bi"}], "optical_modes_by_where_symmetry_allows_them": {"Raman and infrared": "2T2"}, "mean_electronic_permittivity": 20.13}, "structure": {"cell": {"a": 6.37}, "sites": [["Tm", "4a", 0, 0, 0], ["Ni", "4c", 0.25, 0.25, 0.25], ["Bi", "4b", 0.5, 0.5, 0.5]], "relaxed_in": "r²SCAN", "starting_structure": "a calculated one from the Materials Project"}, "ground_state": {"method": "r²SCAN", "program": "our DFT code", "energy_above_hull_meV_per_atom": 0, "magnetic_order_without_4f_moments": "none"}, "notes_on_the_results": {"notes": ["In r²SCAN the crystal has almost no gap, so any laser would be in resonance.", "In r²SCAN the least direct gap is only 0.69 eV, under our limit of 0.7 eV, below which a response of third order depends strongly on the gap, and may not be converged. So the lines' areas are unsettled, and nothing that rests on them counts as a value.", "By the unsettled areas, the line of largest area, at 172 cm⁻¹ and of symmetry T2, has an efficiency of 42027 × 10⁻⁹ per cm and steradian, and 58% of the area of all the transverse lines. Together, they have 72968 × 10⁻⁹ per cm and steradian.", "The line at 134 cm⁻¹ is 74% as strong as the strongest, so the calculation's error could make them change places.", "With a least direct gap of only 0.69 eV in r²SCAN, the Raman strengths are rough, and in our test a gap of 1.2 eV gave ZnO the wrong strongest line. They grow fast as a gap narrows, so any error in the gap shows in them, and a laser of 2.33 eV that is near the real gap, or above it, gives other strengths, by resonance.", "Polar modes are given at their transverse frequencies, with only the Raman area that is scattered within about 15 cm⁻¹ of those. Their longitudinal and oblique waves scatter at other frequencies, up to 182 cm⁻¹, and are left out of the lines, the total and the shares.", "The remaining notes are on the crystal's structure and ground state.", "The ground state's band edges weren't searched for again with spin–orbit coupling, so its gap with that may be too wide."]}, "run_times": {"this_property": ["Our DFT code, r²SCAN DFPT Γ-point phonons, permittivity and Born charges with their ground state (3 atoms, 8×8×8 k-mesh, 10×10×10 non-uniform k-mesh for the field's response in a reduced basis): 2.4 min on 4 vCPUs (AMD EPYC).", "Our DFT code, r²SCAN DFPT Raman tensors and χ⁽²⁾ with their ground state (3 atoms, 5×5×5 k-mesh, 8×8×8 non-uniform k-mesh for the field's response in a reduced basis): 2.3 min on 16 vCPUs (AMD EPYC).", "Together these used 47 vCPU-minutes."]}}